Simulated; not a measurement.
{"formula": "Rb3Cu2F7", "space_group": "I4/mmm", "property": "altermagnetism and spin splitting", "method": {"name": "r²SCAN+U (U = 3 eV on Cu)", "program": "dft", "known_error": "Its classing of a given order agreed with a second analysis for all 137 antiferromagnets in our tests, so it is as sure as the calculated order and structure."}, "notes": ["The remaining notes are on the crystal's structure and ground state.", "In our tests on five chlorides and bromides, the gap in r²SCAN with a U was up to 1.5 eV too narrow. We have tested no fluoride, whose gap may be several eV too narrow.", "r²SCAN+U can choose the wrong magnetic order, or give one to a crystal that really has none."], "caution": "The crystal's structure or ground state is in some doubt; see the notes after the results.", "structure": {"cell": {"a": 4.211, "c": 21.021}, "sites": [["Rb", "2a", 0, 0, 0], ["Rb", "4e", 0, 0, 0.1819], ["Cu", "4e", 0, 0, 0.4071], ["F", "2b", 0, 0, 0.5], ["F", "4e", 0, 0, 0.317], ["F", "8g", 0, 0.5, 0.0929]], "relaxed_in": "r²SCAN+U (U = 3 eV on Cu)", "starting_structure": "a calculated one from the Alexandria database"}, "values": {"is_altermagnet": false, "largest_spin_moment_within_a_sphere_μB": 0.8}, "ground_state": {"method": "r²SCAN+U", "program": "dft", "energy_above_hull_meV_per_atom": 24, "magnetic_order": "antiferromagnetic"}, "notes_on_the_results": {"notes": ["In the calculated order, spins are opposed in all of the Cu–Cu pairs at 3.91 Å and in all at 4.21 Å. The real crystal's pattern can be another.", "It isn't an altermagnet, since a translation takes one spin's atoms to the other's, which makes the two spins' bands the same at every k-point. None of the orders that were searched is one.", "The remaining notes are on the crystal's structure and ground state.", "In rougher runs, whose k-points may differ, another magnetic order lies only 2.8 meV per Cu above the one that is given, and has a gap in r²SCAN+U that is about 0.5 eV narrower."]}}